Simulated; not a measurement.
{"material": "amorphous ZnSnO₃", "defect": "Ti in place of Sn", "method": "These results are calculated by density functional theory, in the hybrid HSE06 unless a key names another functional. The film is modelled by 6 periodic cells, with no surface, which were chosen from 8 for a low energy and a wide gap. First the learned potential PET-MAD-S 1.6 quenched them from the melt at about 60 K/ps, with springs to keep hot anions from pairing. r²SCAN then aged each by keeping whichever of over 100 local disturbances lowered it, and r²SCAN+rVV10 relaxed it to zero stress. Plain r²SCAN then relaxed its atoms once more. Each site is a random Sn atom of a cell. The film only relaxes about the defect, and isn't melted or annealed with it, so an impurity that was there during growth may be bonded otherwise. Our plane-wave PAW DFT code relaxed each charge at fixed volume and spin, first in r²SCAN (500 eV) from distorted starts and from the neighbouring charges' structures, and then in HSE06 (450 eV) from the best of those, at the k-point (¼, ¼, ¼), with Γ too for the band edges. Spin–orbit coupling and zero-point motion are left out. Charged cells have Kumagai and Oba's correction, and vertical levels that of Gake et al., both in our own code, with the film's dielectric constants from perturbation theory in r²SCAN, at Γ in one to three of its cells.", "known_error": "In our tests, mostly on vacancies, H and main-group guests in oxides and nitrides, a site's thermodynamic level in HSE06 moved by 0.05 eV in VASP at the same structures (root mean square), by 0.2 in a cell four times as large, and by 0.2 with 60% more starts, which moved a mean of six sites by 0.1. Most hardly moved, and a few by 1 eV or more. Those starts moved HSE06's vertical levels by 0.4 eV, and formation energies in both HSE06 and r²SCAN by 0.2, apart from two sites in Si₃N₄. Where we compared them, HSE06's gaps of such cells lay from about 1.5 eV under measured ones (SiO₂ and AlN) to about 1 over (Nb₂O₅), so whether a level near an edge is in a real film's gap isn't settled.", "check_against_measurements": "In HSE06, eleven vertical levels in amorphous oxides were 0.9 eV from measured absorption, photoemission and detrapping energies (root mean square), which misses our bar of 0.6, though an absorption also has the attraction that these leave out. The error in a change was 1.2 eV, against 2.1 for predicting none. HSE06's thermodynamic levels in two silicate glasses failed against redox potentials in melts: under 80% of pairs were in order, and changes were worse than predicting none. A melt compensates each charge and these cells don't, and the errors follow the defect's charge, by about 1 eV for each unit.", "definitions": "A level is the Fermi level at which two relaxed charges are equal in energy, whatever barrier lies between them. A vertical level keeps the atoms of its first charge, and has no attraction between electron and hole. Each method's edges are its own highest filled and lowest empty levels of the same cell with nothing added. They can be tail states, and they and the film's own traps can lie on the miscoordinated atoms that a fast quench leaves. U is the level at which a charge gains an electron less that at which it loses one. It is given only at sites where every carrier is on or beside the defect, and the spin on the Ti changes in both steps with no bond between anions made or broken, so its mean needn't be the difference of the mean levels. A carrier counts as spread if under about half of it lies in a sphere of 15 atoms' volume. So small a cell can't hold a shallow, hydrogen-like state. A state with no unpaired electron is spin-restricted. Each method has its own state of each charge, which is the lowest that it found, except that one with a spread carrier has to be 0.7 eV lower to count, and one with a carrier trapped elsewhere 0.5 eV. Charges that weren't tried can be lower, as the film itself can trap further carriers. A bond is any contact within 0.45 Å of the covalent radii's sum that no third atom bridges at over 80°. Formation energies have the Fermi level at the method's own valence edge, and exchange atoms with ω-Ti and grey Sn. They leave out what the glass itself gained, where undoing the defect shows a gain. If the Ti held all the change, its formal valence would be the charge plus 4. An atom's spin or share is that in its Voronoi cell.", "charges_tried": ["+1", "0", "−1", "−2"], "site": "1 of 6", "place_angstrom": [1.82, 8.97, 6.3], "bonds_of_the_Sn_that_was_there_in_r2scan": "O at 1.96, O at 2.06, O at 2.10, O at 2.10, O at 2.10, O at 2.21 Å", "the_host_cells_atoms_by_number_of_bonds_in_r2scan": {"O": {"2": 1, "3": 37, "4": 25}, "Sn": {"4": 1, "5": 3, "6": 17}, "Zn": {"4": 13, "5": 8}}, "structure_before_relaxing_made_from_the_r2scan_host": {"lattice_angstrom": [[10.799, 0.252, 0.291], [0.252, 10.941, -0.074], [0.291, -0.074, 10.643]], "positions_angstrom": {"O1": [6.51, 0.92, 1.59], "O2": [8.51, 8.46, 8.79], "O3": [3.35, 7.03, 10.05], "O4": [1.83, 7.25, 5.17], "O5": [8.7, 5.5, 8.69], "O6": [9.95, 6.02, 1.6], "O7": [6.91, 10.3, 9.82], "O8": [4.83, 1.74, 10.33], "O9": [7.88, 2.51, 9.58], "O10": [3.38, 1.54, 7.78], "O11": [5.25, 3.6, 7.55], "O12": [9.6, 1.03, 5.96], "O13": [0.93, 9.76, 4.57], "O14": [3.6, 4.59, 0.73], "O15": [1.62, 7.01, 1.68], "O16": [9.94, 3.93, 10.55], "O17": [7.92, 3.6, 6.75], "O18": [5.85, 6.64, 6.92], "O19": [7.98, 9.49, 5.99], "O20": [0.37, 5.46, 3.86], "O21": [3.72, 10.07, 10.21], "O22": [7.04, 3.66, 1.33], "O23": [10.04, 3.41, 4.67], "O24": [1.67, 1.72, 10.28], "O25": [6.2, 4.75, 9.78], "O26": [8.6, 6.66, 6.14], "O27": [9.25, 11.02, 8.39], "O28": [8.6, 8.75, 1.28], "O29": [1.96, 3.29, 6.01], "O30": [10.8, 5.48, 7.01], "O31": [9.49, 2.58, 2.19], "O32": [4.8, 1.53, 5.27], "O33": [3.15, 5.47, 6.84], "O34": [3.21, 10.28, 5.42], "O35": [1.3, 3.38, 1.96], "O36": [5.71, 9.14, 1.21], "O37": [1.4, 10.39, 7.95], "O38": [10.59, 8.8, 6.87], "O39": [5.91, 4.59, 4.98], "O40": [3.18, 5.03, 4.1], "O41": [9.2, 10.91, 3.46], "O42": [5.79, 10.15, 3.89], "O43": [6.98, 7.64, 3.64], "O44": [5.98, 7.48, 9.57], "O45": [0.38, 8.91, 0.02], "O46": [1.98, 4.32, 9.0], "O47": [11.11, 6.68, 9.24], "O48": [5.64, 9.64, 7.41], "O49": [2.97, 8.11, 7.64], "O50": [1.06, 10.74, 1.96], "O51": [4.67, 7.82, 4.86], "O52": [1.94, 1.51, 4.16], "O53": [9.42, 0.45, 0.53], "O54": [4.78, 3.0, 2.86], "O55": [8.41, 5.19, 3.49], "O56": [4.76, 6.61, 2.02], "O57": [3.22, 8.94, 2.57], "O58": [7.09, 2.25, 4.18], "O59": [9.94, 8.42, 3.5], "O60": [6.85, 1.24, 7.35], "O61": [3.83, 0.55, 2.27], "O62": [10.58, 2.77, 7.88], "O63": [7.37, 6.58, 0.84], "Sn64": [2.48, 10.59, 3.38], "Sn65": [10.82, 4.52, 8.84], "Sn66": [9.68, 7.17, 7.73], "Sn67": [8.8, 1.93, 7.72], "Sn68": [8.12, 4.8, 10.51], "Sn69": [9.74, 9.96, 5.19], "Sn70": [7.51, 10.16, 7.87], "Sn71": [2.51, 0.41, 9.1], "Sn72": [6.2, 2.79, 5.97], "Sn73": [8.1, 1.92, 0.8], "Sn74": [10.1, 9.98, 1.9], "Sn75": [10.3, 4.42, 2.87], "Sn76": [1.59, 5.22, 5.44], "Sn77": [5.09, 10.94, 0.46], "Sn78": [5.5, 1.13, 3.38], "Sn79": [7.45, 8.41, 10.55], "Sn80": [4.7, 6.2, 0.04], "Sn81": [5.17, 8.38, 2.98], "Sn82": [8.53, 7.08, 2.59], "Sn83": [4.56, 5.96, 5.49], "Zn84": [5.11, 9.93, 5.66], "Zn85": [2.45, 8.61, 0.64], "Zn86": [6.69, 4.13, 3.25], "Zn87": [0.41, 2.14, 5.58], "Zn88": [4.82, 8.05, 8.12], "Zn89": [9.0, 1.83, 4.1], "Zn90": [2.35, 6.45, 8.49], "Zn91": [0.93, 7.38, 3.45], "Zn92": [10.67, 10.22, 9.44], "Zn93": [3.22, 3.55, 7.62], "Zn94": [0.45, 1.55, 1.29], "Zn95": [11.11, 7.16, 0.51], "Zn96": [2.97, 1.35, 5.91], "Zn97": [5.0, 3.22, 0.96], "Zn98": [6.78, 5.19, 7.82], "Zn99": [5.9, 2.32, 8.89], "Zn100": [7.08, 7.7, 5.61], "Zn101": [2.95, 5.79, 2.3], "Zn102": [2.87, 3.06, 3.32], "Zn103": [9.0, 4.88, 5.54], "Zn104": [2.08, 3.57, 0.09], "Ti105": [1.82, 8.97, 6.3]}}, "gap_in_hse06_ev": 2.4, "gap_in_r2scan_ev": 1.2, "levels": [{"charges": "+1/0", "above_valence_edge_in_hse06_ev": 0.42, "below_conduction_edge_in_hse06_ev": 1.98, "above_valence_edge_in_r2scan_ev": -0.05, "notes_on_hse06": ["Here the spin changes on the atoms beside the Ti, and hardly on the Ti itself."]}, {"charges": "0/−1", "above_valence_edge_in_hse06_ev": null, "below_conduction_edge_in_hse06_ev": null, "notes_on_hse06": ["Here there is no value, as a carrier is spread over the cell at charge −1."]}, {"charges": "−1/−2", "above_valence_edge_in_hse06_ev": null, "below_conduction_edge_in_hse06_ev": null, "notes_on_hse06": ["Here there is no value, as a carrier is spread over the cell at charge −1 and −2."]}], "vertical_levels": [{"from_charge": "+1", "to_charge": "0", "above_valence_edge_in_hse06_ev": 1.92, "below_conduction_edge_in_hse06_ev": 0.49}], "states_in_hse06": [{"charge": "+1", "unpaired_electrons": 1, "carriers": "on or beside the defect", "lowest_of_the_charges_tried_at_fermi_levels": "below 0.42 eV", "formation_energy_in_r2scan_ev": -4.49, "correction_included_in_hse06_ev": 0.05, "bonds_of_the_added_Ti": "O at 1.76, O at 1.94, O at 1.97, O at 2.00, O at 2.13, O at 2.18 Å", "atoms_with_most_spin": [{"atom": "O4", "spin": 0.84, "from_the_added_atom_angstrom": 2.2, "bonds": "Zn at 2.03, Ti at 2.18, Sn at 2.21 Å"}, {"atom": "O38", "spin": 0.12, "from_the_added_atom_angstrom": 2.0, "bonds": "Ti at 1.97, Sn at 2.06, Sn at 2.28 Å"}], "other_minima": [{"uncorrected_energy_over_this_in_hse06_ev": -0.28, "unpaired_electrons": 1, "carriers": "some trapped elsewhere in the film"}], "unpaired_electrons_tried_in_either_method": [1], "starts": {"HSE06": 3, "r²SCAN": 16}, "largest_force_ev_per_angstrom": 0.018, "relaxed_positions_of_atoms_that_moved_over_0.15_angstrom": {"O3": [3.42, 7.15, 9.91], "O4": [1.71, 7.35, 5.24], "O18": [5.99, 6.6, 6.77], "O21": [3.81, 10.03, 10.06], "O26": [8.76, 6.69, 6.1], "O38": [10.74, 8.75, 6.85], "O49": [2.9, 8.22, 7.46], "O51": [4.47, 7.75, 4.76], "Zn84": [4.96, 9.62, 5.68], "Zn88": [4.54, 8.49, 8.61], "Ti105": [1.8, 9.16, 6.47]}}, {"charge": "0", "unpaired_electrons": 0, "lowest_of_the_charges_tried_at_fermi_levels": "above 0.42 eV", "formation_energy_in_r2scan_ev": -4.54, "bonds_of_the_added_Ti": "O at 1.77, O at 1.87, O at 1.98, O at 1.99, O at 2.11, O at 2.36 Å", "unpaired_electrons_tried_in_either_method": [0], "starts": {"HSE06": 2, "r²SCAN": 8}, "largest_force_ev_per_angstrom": 0.016, "relaxed_positions_of_atoms_that_moved_over_0.15_angstrom": {"O3": [3.4, 7.14, 9.95], "O18": [6.01, 6.59, 6.78], "O21": [3.81, 10.05, 10.06], "O26": [8.76, 6.7, 6.1], "O34": [3.1, 10.13, 5.46], "O49": [2.89, 8.19, 7.5], "Zn84": [4.97, 9.59, 5.68], "Zn88": [4.5, 8.52, 8.63], "Zn96": [3.01, 1.16, 5.95], "Zn102": [2.87, 3.06, 3.49]}}, {"charge": "−1", "unpaired_electrons": 1, "carriers": "some spread over the cell", "bonds_of_the_added_Ti": "O at 1.77, O at 1.87, O at 1.98, O at 1.99, O at 2.12, O at 2.34 Å", "atoms_with_most_spin": [{"atom": "Sn73", "spin": 0.04, "from_the_added_atom_angstrom": 7.2, "bonds": "O at 1.99, O at 2.04, O at 2.06, O at 2.07, O at 2.12 Å"}], "unpaired_electrons_tried_in_either_method": [1], "starts": {"HSE06": 2, "r²SCAN": 8}, "largest_force_ev_per_angstrom": 0.016, "relaxed_positions_of_atoms_that_moved_over_0.15_angstrom": {"O3": [3.4, 7.14, 9.95], "O18": [6.02, 6.59, 6.78], "O21": [3.8, 10.04, 10.06], "O26": [8.77, 6.7, 6.09], "O34": [3.1, 10.13, 5.46], "O49": [2.89, 8.19, 7.5], "Zn84": [4.97, 9.59, 5.68], "Zn88": [4.49, 8.53, 8.64], "Zn96": [3.0, 1.17, 5.95]}}, {"charge": "−2", "unpaired_electrons": 0, "carriers": "some spread over the cell", "bonds_of_the_added_Ti": "O at 1.77, O at 1.88, O at 1.98, O at 1.98, O at 2.12, O at 2.30 Å", "unpaired_electrons_tried_in_either_method": [0, 2], "starts": {"HSE06": 2, "r²SCAN": 10}, "largest_force_ev_per_angstrom": 0.048, "relaxed_positions_of_atoms_that_moved_over_0.15_angstrom": {"O3": [3.4, 7.14, 9.95], "O18": [6.02, 6.59, 6.78], "O21": [3.79, 10.03, 10.06], "O26": [8.78, 6.71, 6.08], "O34": [3.09, 10.13, 5.47], "O49": [2.88, 8.19, 7.5], "Zn84": [4.96, 9.59, 5.68], "Zn88": [4.49, 8.53, 8.64], "Zn96": [3.0, 1.17, 5.95]}}]}